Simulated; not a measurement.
{"formula": "Al3BN4", "space_group": "Cm", "property": "barrier to an ion's migration", "of": {"ion": "Al", "charge": 3, "mechanism": "interstitial", "path": "the easiest"}, "method": {"name": "a search for hops in the learned potential PET-MAD, which gave no path to be calculated in r²SCAN", "program": "UPET 0.3.1 and ASE 3.30", "known_error": "For insulators' own interstitials we have compared only four barriers with measurements, and plain r²SCAN was 0.2 to 0.4 eV too low for F in three fluorites, and 0.06 for Ag in AgBr."}, "notes": ["Within one search, any second potential only recalculates the energies, with no atom moved, and its figures aren't given here.", "The remaining notes are on the crystal's structure and ground state.", "The gap in r²SCAN is typically 20 to 30% too narrow, by our tests."], "structure": {"cell": {"a": 10.835, "b": 2.993, "c": 5.17, "beta": 117.64}, "sites": [["Al", "2a", 0, 0, 0], ["Al", "2a", 0.2391, 0, 0.5791], ["Al", "2a", 0.4838, 0, 0.4781], ["B", "2a", 0.7332, 0, 0.0493], ["N", "2a", 0.0495, 0, 0.3857], ["N", "2a", 0.2869, 0, 0.2625], ["N", "2a", 0.5668, 0, 0.8904], ["N", "2a", 0.7998, 0, 0.8281]], "relaxed_in": "r²SCAN", "starting_structure": "an ordered model of a disordered alloy, made by putting other elements into a structure from the Materials Project or the Crystallography Open Database and relaxing it with the learned potential PET-OMat"}, "values": {"barrier_eV": null}, "ground_state": {"method": "r²SCAN", "program": "dft", "energy_above_hull_meV_per_atom": 259, "magnetic_order": "none"}, "notes_on_the_results": {"notes": ["No barrier is given, since the perfect crystal is unstable in the learned potential PET-MAD: relaxed from small random shifts, its atoms end up to 0.5 Å from their sites, and its energy falls by 27 meV per atom, which is too far for the search to follow hops between those sites. That rests on structures that the potential relaxed and DFT didn't."]}, "run_times": {"this_property": ["The learned potential PET-MAD, relaxations and nudged elastic bands for an interstitial's hops, unfinished (73 atoms): 47 s on 16 vCPUs (AMD EPYC)."]}}